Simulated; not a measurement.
{"formula": "YGa2Sn2", "space_group": "Cmcm", "property": "orbital make-up of the electronic states", "method": {"name": "r²SCAN, with Löwdin's projections of the states", "program": "our DFT code", "known_error": "In our tests on 61 crystals, our DFT code and VASP agreed within 0.05 eV on a centre and 1 point on a share nine times in ten, but another choice of orbitals often changes a share by 10 to 60% of itself, and typically moves a centre by 0.1 eV, or by 0.3 for an early metal's d and 0.7 for a metal's p."}, "notes": ["Our DFT code projects the states on free atoms' orbitals, made orthogonal by Löwdin's method, and our own script averages over energy, so counts and shares are approximate.", "A shell's centre is the mean energy of the middle 80% of its filled states, over all its element's atoms, and its marks are the means around their 10% and 90% points. Its count includes its share of the bonds, so a formally empty shell has one too.", "Energies are from the Fermi level, and states are counted down to −17 eV. A shell may have gaps between its marks, so its centre is a mean and needn't be a level. Weight in a distant band can pull a mark far out, and the centre too.", "Densities of states are of both spins, and are converged to about 5%, except beside narrow peaks and in dips. Those at the Fermi level are averaged over about 0.1 eV, so beside a steep edge they take in its tail.", "The rest of the states lies in shells that aren't named, such as most elements' outer s, or in no orbital, as between the atoms. Most metals' empty p shells aren't projected on, so their neighbours' counts and shares take in part of that weight.", "The d shell of Y is wide enough to take in part of the neighbours' states, so its weight in the filled states and at the Fermi level can be too high.", "These states are calculated without spin–orbit coupling, which would split Sn 5p.", "The remaining notes are on the crystal's structure and ground state.", "r²SCAN puts grey tin, the reference for Sn, about 0.1 eV per atom too far below white tin, the metal (against the real difference in Mehl et al., arXiv:2010.07168). So a metal's formation energy can be about 0.1 eV too high for each Sn atom, as our fit to measured intermetallics also finds, with a wide scatter. That changes its energy above the hull only where elemental Sn is a competing phase."], "values": {"filled_shells": {"Y 4d": {"electrons_per_atom": 2.2, "centre_eV": -2.73, "lower_mark_eV": -7.3, "upper_mark_eV": -0.5}, "Ga 4s": {"electrons_per_atom": 1.2, "centre_eV": -6.01, "lower_mark_eV": -10.6, "upper_mark_eV": -1.4}, "Ga 4p": {"electrons_per_atom": 2.0, "centre_eV": -4.31, "lower_mark_eV": -9.4, "upper_mark_eV": -0.8}, "Sn 5s": {"electrons_per_atom": 1.5, "centre_eV": -7.06, "lower_mark_eV": -9.8, "upper_mark_eV": -2.4}, "Sn 5p": {"electrons_per_atom": 2.5, "centre_eV": -3.05, "lower_mark_eV": -7.5, "upper_mark_eV": -0.8}}, "states_at_the_fermi_level_per_eV_per_atom": 0.39, "mean_states_per_eV_per_atom_in_ranges_from_the_fermi_level": {"−1.5 to 0 eV": 0.42, "−0.3 to 0 eV": 0.41, "0 to 0.3 eV": 0.41, "0 to 1.5 eV": 0.51}, "shares_at_the_fermi_level_percent": {"Sn 5p": 32, "Y 4d": 25, "Ga 4p": 23, "Ga 4s": 10, "Sn 5s": 7, "the rest": 4}, "states_at_the_fermi_level_per_eV_per_atom_of_its_element": {"Y 4d": 0.48, "Ga 4s": 0.096, "Ga 4p": 0.22, "Sn 5s": 0.069, "Sn 5p": 0.31}}, "structure": {"cell": {"a": 4.586, "b": 21.138, "c": 4.648}, "sites": [["Y", "4c", 0, 0.1344, 0.25], ["Ga", "4c", 0, 0.5374, 0.25], ["Ga", "4c", 0, 0.9711, 0.25], ["Sn", "4c", 0, 0.3761, 0.25], ["Sn", "4c", 0, 0.7512, 0.25]], "relaxed_in": "r²SCAN", "starting_structure": "a calculated one from the Alexandria database"}, "ground_state": {"method": "r²SCAN", "program": "our DFT code", "energy_above_hull_meV_per_atom": 159, "magnetic_order": "none"}, "notes_on_the_results": {"notes": ["Within 1.5 eV of the Fermi level the density of states, per eV and atom and averaged over about 0.1 eV, is highest (0.61) at +0.75 eV. Within 1.5 eV of the Fermi level it is lowest (0.33) at −0.50 eV."]}, "run_times": {"this_property": ["Our DFT code, r²SCAN single point with density of states (10 atoms, 8×8×8 k-mesh, 3,150-point k-mesh for the density of states): 43 s on 16 vCPUs (AMD EPYC)."]}}